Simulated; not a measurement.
{"molecule": "RuO2H", "what": "The cross section and rate for the ionisation of hydridodioxoruthenium by electrons, with its polarisability, in the gas", "formula": "HO2Ru", "about": "Each species is calculated as one molecule in vacuum, in its lowest form found. Molecules are chosen to fill series, and some have never been made.", "series": ["The ions of MO2H, in the gas", "The ions of RuO2X, in the gas", "The ions of RuOₙH, in the gas", "The ions of RuO2Hₙ, in the gas"], "method": {"structure": "The lowest form found of the neutral, a doublet, from starts that the learned potential OrbMol-v2 proposed. It was relaxed in ωB97X-D3(BJ), in PySCF.", "cross_section": "The binary-encounter-Bethe (BEB) model of Kim and Rudd (Phys. Rev. A 50, 3954), a formula with no fitted constant, on the binding and kinetic energies of Hartree–Fock orbitals from PySCF 2.15.1. Those are in def2-TZVP. The level with the largest share (75%) of the orbital that ωB97X-D3(BJ)'s ion lacks is moved to ωB97M-V's vertical ionisation energy, as is any that lies above that, and the others keep Hartree–Fock's energies, which are often too deep. The rates depend strongly on those levels, so they're rougher than the peak. It's the total over all the ions that a collision gives, but leaves out excitation followed by autoionisation. Orbitals of like energies are listed together. Atoms beyond Ne have that basis uncontracted, and SBKJC core potentials, after Huo and Kim (Chem. Phys. Lett. 319, 576). Ionisation from those cores is left out.", "on_G₀W₀'s_levels": "The same sum, on ωB97X-D3(BJ)'s orbitals in that basis, with their binding energies from PySCF's G₀W₀ (density-fitted, by analytic continuation), and with no level moved. Each estimates a band of the photoelectron spectrum, without spin–orbit coupling, though beyond about 20 eV a real band often breaks up into satellites. Levels that DFT puts deeper than 40 eV only keep DFT's energies, and are marked so. A level's make-up is Löwdin's, in the free atoms' orbitals. Each spin has levels of its own, which only roughly stand for the ion's multiplets.", "dipole_and_polarisability": "ωB97M-V without its VV10 term, in PySCF, with all electrons in x2c-TZVPPall and diffuse functions. The polarisability is the electronic part alone, from the dipole in small static fields."}, "checks_against_measurements": ["On 1 measured peak cross section of a transition metal's compound, BEB on Hartree–Fock's levels is off by 0.30 Å² (2.0%), but that is too few to judge. BEB on G₀W₀'s levels is off by 9.7%.", "The rates, and the cross sections away from the peak, aren't checked.", "On 23 measured first photoelectron bands of transition metals' compounds (mostly closed shells), G₀W₀ is off by a mean of 0.25 eV (2.6%) and at most 0.7 eV, which passes the limit of 5% that was set beforehand. Their deeper levels aren't checked.", "On 16 measured polarisabilities (of hydrides, halides, three metallocenes and OsO4), ωB97M-V is off by a mean of 0.31 Å³ (3.6%), which passes the limit of 6% that was set beforehand, as do its trends. It had no case like this one, so this counts as unchecked."], "doubts": ["Some of these results are doubtful; see the notes after them."], "vertical_ionisation_energy_eV": {"ωB97M-V": 10.69, "PBE0-D3(BJ)": 10.64, "r²SCAN-D4": 10.44, "B2GP-PLYP-D3(BJ)": 10.24, "CCSD(T)": 10.6}, "Hartree–Fock_orbitals_[binding_eV,kinetic_eV,electrons]": [[11.2, 39.9, 1, "moved to the ionisation energy"], [12.4, 48.6, 1], [12.4, 69.7, 1], [12.7, 68.5, 1], [13.1, 61.0, 1], [13.7, 42.5, 1], [14.4, 66.9, 2], [15.0, 64.4, 1], [15.4, 60.9, 1], [15.8, 61.1, 1], [17.4, 62.8, 1], [17.8, 63.0, 1], [18.5, 65.3, 2], [19.1, 64.2, 2], [33.1, 82.4, 2], [36.7, 84.7, 1], [37.5, 86.0, 1], [61.9, 60.5, 2], [64.1, 59.6, 3], [65.2, 59.0, 1], [90.0, 37.3, 1], [91.9, 37.3, 1], [561.4, 794.6, 4]], "BEB_cross_section_Å²": {"12 eV": 0.0651, "15 eV": 0.509, "20 eV": 1.81, "30 eV": 4.03, "50 eV": 6.1, "70 eV": 6.8, "100 eV": 7.01, "200 eV": 6.09, "500 eV": 3.86, "1000 eV": 2.41}, "its_peak": {"eV": 96, "Å²": 7.01}, "BEB_rate_coefficient_for_Maxwellian_electrons_m³_per_s": {"kT = 2 eV": {"with_the_methods'_highest_and_lowest_ionisation_energies": [8.6e-17]}, "kT = 3 eV": {"with_the_methods'_highest_and_lowest_ionisation_energies": [8.5e-16]}, "kT = 5 eV": {"with_the_methods'_highest_and_lowest_ionisation_energies": [6.6e-15]}, "kT = 10 eV": {"with_the_methods'_highest_and_lowest_ionisation_energies": [4e-14]}}, "on_G₀W₀'s_levels": {"G₀W₀_levels_[binding_eV,kinetic_eV,electrons,make-up]": [[10.3, 51.0, 1, "38% Ru 4d, 29% O 2p"], [10.7, 68.7, 1, "57% Ru 4d, 41% O 2p"], [11.0, 68.2, 1, "51% Ru 4d, 47% O 2p"], [12.3, 69.9, 2, "97% O 2p"], [12.5, 48.1, 2, "68% O 2p, 25% H 1s"], [13.5, 64.8, 2, "54% O 2p, 45% Ru 4d"], [13.6, 48.6, 1, "41% Ru 4d, 30% O 2p"], [14.4, 54.1, 1, "63% Ru 4d"], [15.4, 60.7, 3, "53% O 2p, 45% Ru 4d"], [15.7, 64.6, 1, "52% O 2p, 42% Ru 4d"], [16.2, 66.0, 2, "50% O 2p, 36% Ru 4d"], [28.7, 87.3, 2, "90% O 2s"], [29.9, 82.3, 2, "78% O 2s"], [56.3, 60.8, 4, "99% Ru 4p", "DFT's"], [58.1, 59.4, 2, "94% Ru 4p", "DFT's"], [80.4, 37.6, 2, "96% Ru 4s", "DFT's"], [524.8, 793.9, 4, "100% O 1s", "DFT's"]], "BEB_cross_section_Å²": {"12 eV": 0.152, "15 eV": 0.885, "20 eV": 2.67, "30 eV": 5.19, "50 eV": 7.49, "70 eV": 8.22, "100 eV": 8.35, "200 eV": 7.13, "500 eV": 4.46, "1000 eV": 2.77}, "its_peak": {"eV": 90, "Å²": 8.38}, "BEB_rate_coefficient_for_Maxwellian_electrons_m³_per_s": {"kT = 2 eV": 1.3e-16, "kT = 3 eV": 1.3e-15, "kT = 5 eV": 9.2e-15, "kT = 10 eV": 5.2e-14}, "agreement": "Its first level, at 10.34 eV, is 3% below ωB97M-V's vertical ionisation energy without its spin–orbit shift. Its peak is 20% above that on Hartree–Fock's levels, and its rate at kT = 3 eV is 58% above theirs."}, "in_ωB97M-V": {"dipole_moment_D": 1.31, "mean_polarisability_Å³": 6.38}, "atoms_in_ωB97X-D3(BJ)_Å": "Ru 0.000 0.000 0.000; O 0.054 0.920 -1.369; O -0.827 -0.057 1.427; H 1.510 -0.346 0.354", "notes_on_the_results": {"doubts": ["Hartree–Fock's electronic state is only partly like DFT's, so the sum on its levels is rougher than usual.", "In the reference determinant of CCSD(T), RuO2H⁺ at the neutral's structure is a mixture of spins (⟨S²⟩ is 0.76, against 0.00 for a pure singlet), which makes CCSD(T) less sure."]}, "run_times": ["ωB97X-D3(BJ) relaxations of a neutral species, with its vibrations, and its single points in four functionals and with spin–orbit coupling, and its ions at that structure, its Hartree–Fock orbitals and its dipole in small fields, in PySCF (4 atoms): 442 s on 4 vCPUs (Intel Xeon).", "ωB97X-D3(BJ) single points of a neutral and its cation, with the neutral's Hartree–Fock orbitals and G0W0 levels, in PySCF (4 atoms): 73 s on 4 vCPUs (Intel Xeon)."]}